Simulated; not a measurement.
{"formula": "LaCu2Ag2", "space_group": "I4/mmm", "property": "plasma frequency and Fermi velocity", "method": {"name": "r²SCAN", "program": "The DFT code and BoltzTraP2 26.3.1", "known_error": "In our tests on 28 metals, its plasma frequencies missed the measured ones by 13% in the median and were mostly too high, most of all in the magnets Fe and FeSn, at 1.7 and 2.6 times the measured."}, "notes": ["BoltzTraP2 interpolated the bands from 187 irreducible k-points. The sums over the Fermi surface are at 300 K, without spin–orbit coupling. The plasma frequency is Drude's, unscreened. All electrons are taken to have one mean free path λ, which isn't calculated. Correlations that make electrons heavier are left out."], "structure": {"cell": {"a": 4.095, "c": 11.515}, "sites": [["La", "2a", 0, 0, 0], ["Cu", "4e", 0, 0, 0.3958], ["Ag", "4d", 0, 0.5, 0.25]], "relaxed_in": "r²SCAN", "starting_structure": "a calculated one from the Alexandria database"}, "values": {"plasma_frequency_eV": 4.63, "rms_fermi_velocity_1e5_m_per_s": 6.05, "resistivity_times_mean_free_path_1e-16_ohm_m2": 14.8, "lowest_plasma_frequency_eV": 4.43, "highest_plasma_frequency_eV": 5.01, "resistivity_times_mean_free_path_along_best_axis_1e-16_ohm_m2": 12.5, "resistivity_times_mean_free_path_along_worst_axis_1e-16_ohm_m2": 16.4}, "ground_state": {"method": "r²SCAN", "program": "dft", "energy_above_hull_meV_per_atom": 70, "magnetic_order": "none"}, "notes_on_the_results": {"notes": ["The plasma frequency is 4.43 eV in the ab plane and 5.01 along c, with a root mean square of 4.63. On their own k-mesh, these sums have 0.43 states per eV and atom at the Fermi level.", "The resistivity times λ is 16.4 × 10⁻¹⁶ Ω m² in the ab plane and 12.5 along c, with a harmonic mean of 14.8."]}, "run_times": {"this_property": ["r²SCAN single point with band energies, 3 runs (5 atoms, 512 k-points): from 11 s (bands at 87 k-points) to 21 s (bands at 320 k-points) on 4 vCPUs (AMD EPYC), summing to 46 s.", "BoltzTraP2, band interpolation and Boltzmann transport, 2 runs (5 atoms, 5 bands): 10 s (87 irreducible k-points) and 12 s (187 irreducible k-points) on 4 vCPUs (AMD EPYC).", "Together these used 4.5 vCPU-minutes."]}}